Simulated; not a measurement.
{"formula": "CoGaSe3", "space_group": "Pnma", "property": "electric field gradients and quadrupole couplings", "method": {"name": "r²SCAN", "program": "dft", "known_error": "In our tests on 74 crystals, 83 quadrupole couplings of various elements lay typically 10% from the measured ones, and within 25% four times in five, though small ones can be far off."}, "notes": ["The gradients are for atoms at rest. Vzz is the tensor's principal value of largest size. A coupling is the size of eQVzz/h, for the isotope's tabulated quadrupole moment Q (Stone, IAEA, INDC(NDS)-0833, 2021). A site's number counts its element's sites in the structure's order."], "caution": "Some of these results are doubtful; see the notes after them.", "values": {"sites": {"Co": {"Vzz_1e21_V_per_m2": 2.03, "asymmetry": 0.67, "isotope": "59Co", "quadrupole_coupling_size_MHz": 20.7, "highest_NQR_line_MHz": 4.22}, "Ga": {"Vzz_1e21_V_per_m2": 0.61, "asymmetry": 1.0, "isotope": "69Ga", "quadrupole_coupling_size_MHz": 2.52, "highest_NQR_line_MHz": 1.45}, "Se1": {"Vzz_1e21_V_per_m2": 11.7, "asymmetry": 0.14}, "Se2": {"Vzz_1e21_V_per_m2": -6.57, "asymmetry": 0.05}, "Se3": {"Vzz_1e21_V_per_m2": -8.88, "asymmetry": 0.28}}}, "structure": {"cell": {"a": 10.051, "b": 3.666, "c": 12.174}, "sites": [["Co", "4c", 0.0917, 0.25, 0.1047], ["Ga", "4c", 0.2599, 0.25, 0.7925], ["Se", "4c", 0.0629, 0.25, 0.9091], ["Se", "4c", 0.0885, 0.25, 0.3078], ["Se", "4c", 0.2459, 0.25, 0.597]], "relaxed_in": "r²SCAN", "starting_structure": "a calculated one from the Alexandria database"}, "ground_state": {"method": "r²SCAN", "program": "dft", "energy_above_hull_meV_per_atom": 48, "magnetic_order": "none"}, "notes_on_the_results": {"notes": ["By Löwdin's projections, Ga's p orbital along the axis of Vzz holds 0.58 electrons, and the two across it 0.57 each on average. These counts move charge from anions to cations, so they compare only between sites with like neighbours, and to about 0.03 electron. In our tests an imbalance of under 0.2 electron followed the gradient poorly.", "Where the asymmetry is near 1, Vzz's sign and axis say little.", "The remaining notes are on the crystal's structure and ground state.", "At its size, the gap in r²SCAN is typically 20 to 40% too narrow, by our tests, and can be under half the real one."]}, "run_times": {"this_property": ["r²SCAN single point with electric field gradients (20 atoms, 80 k-points): 52 s on 4 vCPUs (AMD EPYC).", "r²SCAN single point (20 atoms, 80 k-points): 82 s on 4 vCPUs (AMD EPYC).", "Together these used 8.9 vCPU-minutes."]}}